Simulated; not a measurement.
{"material": "amorphous La₅₉Hf₄₁ oxynitride with 28% N", "family": "amorphous high-κ oxides", "design": {"base": "Hf", "second": "La", "second_percent": 59, "third": null, "third_percent": 0, "fourth": null, "fourth_percent": 0, "nitrogen": 28}, "nominal_atomic_percent": {"Hf": 16.43, "La": 23.64, "N": 16.78, "O": 43.15}, "method": "One cell of this glass, which learned potentials quenched from the melt and DFT then relaxed. One cell's values scatter about the glass's. Springs kept the hot anions from pairing. So fast a quench leaves more disorder than a real glass has, and the composition may really crystallise or unmix. VASP then calculated the cells in r²SCAN+rVV10 at one k-point, without spin. A learned potential proposes how the ions follow a strain or a field, and directions in which it slides are pinned. That can leave one cell's modulus a fifth too high. The moduli are Voigt's averages, an upper bound. Neighbours are counted within 1.32 times the cation's usual distance to its three nearest anions, and their means are over the cations. The mean bond length averages each kind of bond's median. The formation energy is from the elements' crystals and molecules, with no correction. The electrons' responses are plain r²SCAN's. The spectrum is of independent electrons on a finer mesh, with the empty bands raised by HSE06's shift. Tauc's line is fitted where α is 30,000 to 200,000 per cm, and no gap is given where it ends well below the cells' lowest transitions. The index is at 633 nm, from ε∞ in a finite field, with that spectrum's dispersion.", "check_against_measurements": {"summary": "Against measurements on dense films and bulk glasses of oxides and oxynitrides, this method's mean error, and its root-mean-square error in a change, were: density 1% low and 5% (45 cases); Young's modulus 18% low and 21% (29 cases); index 1% high and 3% (34 cases); dielectric constant κ 3% low and 37% (76 cases); Tauc gap 13% low and 23% (31 cases, and 1 with no value). Over amorphous materials of all sorts, they were 1% high and 2% for 50 bond lengths, and 1% high and 13% for 53 coordination numbers. No formation energy or thermal conductivity was compared.", "properties": {"density": {"bar": "met", "least_change_taken_as_resolved": "12%"}, "Young's modulus": {"bar": "missed, with an error in a change of 21% (23% among films), against a bar of 11% and 64% for predicting no change", "least_change_taken_as_resolved": "26%"}, "refractive index": {"bar": "missed, with an error in a change of 4.1% among films, against a bar of 3.5% and 19% for predicting no change", "least_change_taken_as_resolved": "7%"}, "dielectric constant κ": {"bar": "missed, with an error in a change of 37% (45% among films), against a bar of 15% and 90% for predicting no change", "least_change_taken_as_resolved": "57%"}, "Tauc gap": {"bar": "missed, with an error in a change of 23%, against a bar of 9% and 39% for predicting no change", "least_change_taken_as_resolved": "26%"}, "mean bond length": {"bar": "missed, with an error in a change of 2.7% among films, against a bar of 2% and 22% for predicting no change", "least_change_taken_as_resolved": "4%"}, "mean coordination number": {"bar": "missed, with an error in a change of 13% (15% among films), against a bar of 10% and 69% for predicting no change", "least_change_taken_as_resolved": "17%"}}}, "known_limit": "In the comparison with measurements, five of nine films with much La or Zr had a calculated κ of 1.6 to 1.8 times the measured one, though two of LaLuO₃ had a third too little. So a rise in κ that comes from adding either may not be real.", "atoms_in_the_cell": {"Hf": 16, "La": 25, "N": 17, "O": 44}, "density_g_per_cm3": 7.254, "youngs_modulus_gpa": 88.546, "mean_coordination": 6.049, "mean_bond_length_angstrom": 2.358, "formation_energy_ev_per_atom": -3.098, "static_dielectric_constant": 23.155, "refractive_index": 2.242, "tauc_gap_ev": 3.263, "bulk_modulus_gpa": 84.905, "shear_modulus_gpa": 33.384, "electronic_dielectric_constant": 4.77, "hse06_gap_between_levels_at_gamma_ev": 3.301, "failures": [], "structure_from_the_learned_potential": {"cubic_cell_side_angstrom": 11.874, "positions_angstrom": {"Hf": [[2.013, 2.895, 0.284], [7.479, 2.671, 0.101], [4.209, 8.729, 1.119], [1.663, 10.282, 6.885], [6.382, 10.422, 6.992], [5.252, 5.12, 0.855], [10.666, 7.639, 3.161], [4.496, 1.0, 0.558], [6.876, 4.452, 4.212], [9.369, 3.119, 2.499], [1.912, 1.461, 9.227], [4.421, 2.711, 3.265], [9.892, 6.726, 9.014], [1.213, 9.337, 3.604], [8.491, 6.018, 1.063], [0.944, 8.373, 0.241]], "La": [[7.923, 3.99, 8.49], [9.882, 4.935, 5.517], [10.697, 1.905, 10.934], [4.61, 1.596, 6.789], [6.306, 6.839, 6.857], [2.861, 7.4, 9.388], [7.655, 0.015, 9.793], [11.749, 10.449, 9.472], [10.168, 0.919, 7.055], [6.538, 7.568, 10.256], [4.195, 4.064, 9.495], [9.449, 9.046, 11.739], [4.118, 10.687, 9.855], [1.281, 2.701, 3.881], [2.102, 5.986, 2.436], [3.982, 11.233, 3.882], [11.454, 5.168, 11.654], [7.212, 8.122, 3.503], [10.541, 11.75, 2.81], [1.732, 11.422, 0.808], [0.33, 4.079, 8.115], [9.624, 9.628, 5.688], [1.199, 6.685, 6.195], [6.916, 11.088, 1.361], [7.402, 0.863, 4.304]], "N": [[3.139, 1.28, 10.866], [3.075, 1.867, 1.839], [5.926, 3.888, 2.305], [9.295, 4.027, 0.605], [2.448, 9.783, 5.13], [2.232, 8.844, 1.751], [6.379, 0.976, 11.617], [2.497, 11.541, 8.259], [5.609, 11.57, 5.545], [4.189, 10.899, 0.648], [7.998, 6.512, 8.515], [8.486, 1.477, 1.738], [6.662, 6.583, 0.559], [9.013, 7.849, 1.895], [0.946, 3.207, 10.371], [0.798, 7.266, 3.968], [11.012, 9.537, 3.7]], "O": [[10.363, 8.652, 9.477], [11.011, 2.262, 3.188], [2.739, 2.698, 7.971], [11.549, 9.933, 0.371], [6.184, 4.046, 11.168], [9.779, 0.162, 4.984], [8.415, 2.267, 10.2], [4.109, 6.702, 1.594], [3.309, 1.511, 4.701], [5.797, 3.134, 8.164], [1.225, 6.786, 10.906], [5.428, 9.005, 8.152], [7.271, 8.866, 5.902], [10.448, 4.837, 9.532], [3.488, 4.354, 11.867], [9.413, 6.753, 11.169], [9.883, 3.18, 7.246], [5.484, 9.37, 2.533], [8.134, 10.611, 3.281], [5.538, 0.851, 2.669], [11.709, 7.02, 1.339], [5.684, 11.773, 8.443], [7.34, 9.889, 11.122], [7.61, 4.87, 6.184], [3.069, 4.194, 3.642], [4.429, 8.433, 11.01], [1.578, 8.539, 7.776], [8.281, 11.208, 7.376], [11.775, 1.093, 8.852], [9.555, 7.326, 4.8], [1.129, 11.382, 3.01], [9.932, 11.547, 10.449], [11.018, 6.312, 7.308], [0.386, 1.351, 0.59], [5.744, 2.853, 4.9], [0.391, 4.313, 5.584], [1.83, 9.594, 10.655], [6.116, 6.306, 4.505], [2.171, 5.595, 8.082], [11.544, 10.654, 6.975], [8.575, 5.175, 3.069], [4.979, 6.2, 9.05], [0.945, 4.116, 1.541], [8.458, 3.011, 4.355]]}}, "structure_relaxed_by_dft": {"cubic_cell_side_angstrom": 11.851, "positions_angstrom": {"Hf": [[1.984, 2.864, 0.283], [7.456, 2.696, 0.175], [4.219, 8.685, 1.114], [1.656, 10.261, 6.833], [6.32, 10.388, 6.986], [5.237, 5.081, 0.88], [10.607, 7.613, 3.151], [4.5, 0.989, 0.537], [6.872, 4.428, 4.229], [9.39, 3.112, 2.53], [1.922, 1.46, 9.184], [4.427, 2.665, 3.249], [9.91, 6.719, 9.013], [1.209, 9.277, 3.555], [8.438, 6.021, 1.081], [0.946, 8.382, 0.194]], "La": [[7.848, 4.014, 8.53], [9.838, 4.971, 5.569], [10.666, 1.949, 10.842], [4.582, 1.576, 6.785], [6.257, 6.829, 6.853], [2.888, 7.381, 9.348], [7.609, 0.053, 9.777], [11.745, 10.456, 9.438], [10.118, 0.943, 7.037], [6.565, 7.534, 10.277], [4.161, 4.059, 9.487], [9.474, 9.027, 11.752], [4.098, 10.628, 9.83], [1.291, 2.73, 3.938], [2.091, 5.964, 2.342], [3.953, 11.182, 3.846], [11.423, 5.187, 11.652], [7.146, 8.076, 3.521], [10.574, 11.743, 2.757], [1.752, 11.406, 0.81], [0.35, 4.095, 8.087], [9.537, 9.671, 5.606], [1.218, 6.742, 6.15], [6.914, 11.032, 1.392], [7.407, 0.856, 4.323]], "N": [[3.123, 1.233, 10.835], [3.072, 1.826, 1.83], [6.003, 3.789, 2.244], [9.278, 4.028, 0.631], [2.438, 9.622, 5.105], [2.228, 8.811, 1.71], [6.402, 0.981, 11.648], [2.49, 11.538, 8.197], [5.551, 11.518, 5.53], [4.228, 10.846, 0.637], [8.021, 6.58, 8.461], [8.513, 1.447, 1.802], [6.602, 6.6, 0.631], [8.938, 7.859, 1.899], [0.999, 3.227, 10.328], [0.743, 7.195, 3.894], [10.988, 9.508, 3.65]], "O": [[10.593, 8.523, 9.644], [11.046, 2.248, 3.153], [2.753, 2.717, 7.95], [11.552, 10.006, 0.351], [6.202, 4.082, 11.14], [9.832, 0.204, 4.946], [8.372, 2.295, 10.222], [4.114, 6.672, 1.637], [3.287, 1.523, 4.686], [5.773, 3.097, 8.178], [1.4, 6.725, 11.016], [5.328, 8.983, 8.14], [7.197, 8.832, 5.907], [10.442, 4.845, 9.544], [3.491, 4.31, 0.031], [9.237, 6.742, 11.135], [9.794, 3.197, 7.299], [5.442, 9.351, 2.568], [8.111, 10.563, 3.379], [5.528, 0.816, 2.682], [11.564, 7.118, 1.237], [5.658, 11.745, 8.43], [7.358, 9.873, 11.089], [7.555, 4.857, 6.181], [3.102, 4.19, 3.553], [4.438, 8.379, 10.989], [1.578, 8.55, 7.768], [8.21, 11.229, 7.284], [11.768, 1.162, 8.761], [9.497, 7.353, 4.796], [1.19, 11.327, 3.031], [9.9, 11.571, 10.3], [11.023, 6.324, 7.304], [0.373, 1.341, 0.522], [5.736, 2.832, 4.889], [0.356, 4.253, 5.584], [1.846, 9.589, 10.605], [6.036, 6.248, 4.51], [2.181, 5.618, 8.017], [11.512, 10.616, 6.945], [8.571, 5.185, 3.109], [5.004, 6.167, 9.013], [0.897, 4.101, 1.496], [8.471, 3.009, 4.38]]}}, "run_times": ["melt and quench on the learned potential PET-MAD-S 1.6, 6 runs (97 to 102 atoms): 5,780 to 6,325 s each on 4 vCPUs (AMD EPYC, Intel Xeon).", "r²SCAN+rVV10 relaxation in VASP, 6 runs (97 to 102 atoms): 573 to 1,590 s each on 16 vCPUs (AMD EPYC, Intel Xeon).", "r²SCAN response to a field in VASP, 4 runs (100 to 102 atoms): 2,481 to 4,679 s each on 16 vCPUs (AMD EPYC, Intel Xeon).", "r²SCAN+rVV10 force constants in VASP, 4 runs (100 to 102 atoms): 1,026 to 3,025 s each on 16 vCPUs (AMD EPYC, Intel Xeon).", "r²SCAN+rVV10 elastic constants in VASP, 6 runs (97 to 102 atoms): 1,588 to 4,435 s each on 16 vCPUs (AMD EPYC, Intel Xeon).", "HSE06 levels in VASP, 4 runs (100 to 102 atoms): 417 to 640 s each on 16 vCPUs (AMD EPYC, Intel Xeon).", "r²SCAN optical spectrum in VASP, 4 runs (100 to 102 atoms): 782 to 1,052 s each on 16 vCPUs (AMD EPYC, Intel Xeon)."]}